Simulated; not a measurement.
{"material": "amorphous Hf₀.₈Al₀.₂O₁.₉ on Si₃Ge", "family": "amorphous insulators on silicon, germanium and other cubic channels", "design": {"channel": "Si3Ge", "host": "Hf", "guest": "Al", "share": 0.2, "nitrogen": 0}, "what": "one periodic stack of amorphous Hf₀.₈Al₀.₂O₁.₉ and Si₃Ge(001), with two interfaces", "formula": "Al8Hf32Ge24O92Si64", "method": "A stack is periodic, with two abrupt interfaces on Si₃Ge(001), and has no native oxide, interlayer, hydrogen or fixed charge. The insulator has just enough extra anions to take the electrons of the faces' cut bonds. The channel is an unstrained, ordered cell of eight atoms, and not a random alloy. The insulator was melted and quenched between the faces by the learned potential PET-MAD, with every mass set to 25 u, under restraints that keep the channel whole, its back bonds free of anions, the anions apart and the film unpolarised. Then r²SCAN relaxed it for up to about eight steps at one k-point, with the channel's inner planes held, and lined up the two sides by the potentials at their atoms. The insulator's edges are medians over 6 cells of the glass alone, which PET-MAD quenched and r²SCAN relaxed. They are from PBE0 with 1/ε∞ of exact exchange, in one snapshot of PET-MAD's zero-point and 300 K vibrations. The channel's edges are HSE06's at r²SCAN's lattice, with the valence edge raised as spin–orbit coupling raises r²SCAN's. The code is our DFT code, but for the channel's lattice and spin–orbit shift and the glass's ε∞, which are VASP's.", "check_against_measurements": {"summary": "This method failed its check, against internal photoemission from one group on 12 channels and photoemission from seven groups on silicon. Between channels, a change in the insulator's conduction edge over the channel's valence edge was 0.68 eV off (root mean square), where 0.5 was allowed and predicting no change gives 0.70. A change of insulator was 0.69 eV off for electrons, against 0.64, and 0.87 for holes, against 0.92. Without silica, both were about twice as far off as predicting no change. Against internal photoemission, the conduction edges of insulators other than silica lay 0.5 eV too low on silicon, on average, and 0.5 eV too high on germanium. Barriers for holes were 0.7 eV too high on average, and Al₂O₃'s and HfO₂'s on silicon 0.9 to 2.3 eV too high. Nine of the alloy channels weren't compared, SiGe among them. The channel's gap, which the barrier for electrons subtracts, is unchecked, as are the density, the permittivity and the bonds.", "properties": {}}, "caveats": ["The potential feels no long-range field, and it sets where the ions near the interface end up, and so the interface's dipole. Melting eight pairs again in r²SCAN moved their mean barriers by up to 0.7 eV, and the standard errors leave that out.", "A stack has a gap if r²SCAN gives it over 0.3 eV at its one k-point. The others are averaged in, and the mean is unsound if they are the majority.", "By our own rule, a cell is partly crystallised if its cations' strongest Bragg peak is over half a perfect crystal's. Glassy ones have 0.15 to 0.4 of it, and some lie between.", "The hybrid's gaps of these glasses can miss those of real films by about 2 eV either way. Silica's is 9.9 eV against a measured 8.9 (Afanas'ev and Stesmans, 2000)."], "against_photoemission": "This very pair wasn't compared. In the check's HfO₂ on Si, the insulator's conduction edge over the channel's valence edge is 0.65 eV below the median of 3 series of measurements (whose values span 0.1 eV), and the barrier for holes is 1.12 eV above the median of 6 series of measurements (whose values span 0.6 eV). In the check's Hf₀.₉Si₀.₁O₂ on Si, the insulator's conduction edge over the channel's valence edge is 0.25 eV below one group's measured value, and the barrier for holes is 0.63 eV above one group's measured value. This design may miss by another amount.", "this_stack": {"electron_barrier_ev": 1.679, "hole_barrier_ev": 3.796, "r2scan_gap_at_one_k_point_ev": 1.161}, "mean_of_all_stacks": {"electron_barrier_ev": 1.538, "hole_barrier_ev": 3.936, "percent_with_a_gap": 100.0}, "partly_crystallised": false, "strongest_bragg_peak_of_the_cations": 0.259, "mean_atom_of_the_channel_faces": {"bonds_to_insulator_anions": 2.125, "bonds_to_insulator_cations": 0.0, "bonds_along_the_face": 0.0, "share_with_under_four_bonds": 0.0}, "largest_force_left_ev_angstrom": 0.067, "quench_ps": 13.8, "structure_from_learned_potential": {"lattice_angstrom": [[10.99, 0.0, 0.0], [0.0, 10.99, 0.0], [0.0, 0.0, 29.839]], "sites_fractional": [["Si", 0.9875, 0.9793, 0.4663], ["Si", 0.2879, 0.273, 0.4626], ["Si", 0.0187, 0.5268, 0.4626], ["Si", 0.2229, 0.7307, 0.46], ["Si", 0.5123, 0.0195, 0.456], ["Si", 0.7277, 0.2135, 0.4702], ["Si", 0.4853, 0.4832, 0.4568], ["Si", 0.7852, 0.7637, 0.4678], ["Ge", 0.1238, 0.3701, 0.4209], ["Si", 0.3801, 0.1335, 0.4119], ["Ge", 0.1193, 0.8733, 0.415], ["Si", 0.3745, 0.629, 0.4155], ["Ge", 0.6331, 0.3662, 0.4186], ["Si", 0.8778, 0.1237, 0.4217], ["Ge", 0.6301, 0.8659, 0.4202], ["Si", 0.8846, 0.6337, 0.415], ["Si", 0.9992, 0.2477, 0.3722], ["Ge", 0.2502, 0.0031, 0.3692], ["Si", 0.9993, 0.7523, 0.3664], ["Ge", 0.2475, 0.4989, 0.3699], ["Si", 0.5057, 0.2537, 0.3673], ["Ge", 0.7532, 0.9988, 0.3713], ["Si", 0.5019, 0.7494, 0.37], ["Ge", 0.7533, 0.5023, 0.371], ["Si", 0.1236, 0.1264, 0.3223], ["Si", 0.3764, 0.3736, 0.3223], ["Si", 0.1236, 0.6264, 0.3223], ["Si", 0.3764, 0.8736, 0.3223], ["Si", 0.6236, 0.1264, 0.3223], ["Si", 0.8764, 0.3736, 0.3223], ["Si", 0.6236, 0.6264, 0.3223], ["Si", 0.8764, 0.8736, 0.3223], ["Si", 0.9986, 0.0014, 0.2772], ["Si", 0.2514, 0.2486, 0.2772], ["Si", 0.9986, 0.5014, 0.2772], ["Si", 0.2514, 0.7486, 0.2772], ["Si", 0.4986, 0.0014, 0.2772], ["Si", 0.7514, 0.2486, 0.2772], ["Si", 0.4986, 0.5014, 0.2772], ["Si", 0.7514, 0.7486, 0.2772], ["Ge", 0.1236, 0.3736, 0.2312], ["Si", 0.3764, 0.1264, 0.2312], ["Ge", 0.1236, 0.8736, 0.2312], ["Si", 0.3764, 0.6264, 0.2312], ["Ge", 0.6236, 0.3736, 0.2312], ["Si", 0.8764, 0.1264, 0.2312], ["Ge", 0.6236, 0.8736, 0.2312], ["Si", 0.8764, 0.6264, 0.2312], ["Si", 0.9986, 0.2486, 0.1842], ["Ge", 0.2514, 0.0014, 0.1842], ["Si", 0.9986, 0.7486, 0.1842], ["Ge", 0.2514, 0.5014, 0.1842], ["Si", 0.4986, 0.2486, 0.1842], ["Ge", 0.7514, 0.0014, 0.1842], ["Si", 0.4986, 0.7486, 0.1842], ["Ge", 0.7514, 0.5014, 0.1842], ["Si", 0.1236, 0.1264, 0.1381], ["Si", 0.3764, 0.3736, 0.1381], ["Si", 0.1236, 0.6264, 0.1381], ["Si", 0.3764, 0.8736, 0.1381], ["Si", 0.6236, 0.1264, 0.1381], ["Si", 0.8764, 0.3736, 0.1381], ["Si", 0.6236, 0.6264, 0.1381], ["Si", 0.8764, 0.8736, 0.1381], ["Si", 0.004, 0.9952, 0.0949], ["Si", 0.25, 0.2508, 0.0943], ["Si", 0.9946, 0.5071, 0.0901], ["Si", 0.2555, 0.7467, 0.093], ["Si", 0.5024, 0.0005, 0.0908], ["Si", 0.7432, 0.2556, 0.0922], ["Si", 0.495, 0.5066, 0.0905], ["Si", 0.7488, 0.7519, 0.0923], ["Ge", 0.1226, 0.3732, 0.0478], ["Si", 0.3752, 0.1331, 0.0475], ["Ge", 0.107, 0.8461, 0.0485], ["Si", 0.3846, 0.6414, 0.0415], ["Ge", 0.6104, 0.3753, 0.042], ["Si", 0.8745, 0.1251, 0.054], ["Ge", 0.6134, 0.859, 0.0431], ["Si", 0.8703, 0.6361, 0.0419], ["Si", 0.0043, 0.2302, 0.008], ["Ge", 0.2301, 0.0023, 0.0103], ["Si", 0.9482, 0.7576, 0.9811], ["Ge", 0.2626, 0.4889, 0.9998], ["Si", 0.4692, 0.266, 0.9949], ["Ge", 0.7809, 0.9756, 0.0064], ["Si", 0.4981, 0.7454, 0.9769], ["Ge", 0.7138, 0.5337, 0.9964], ["O", 0.6102, 0.6466, 0.9714], ["O", 0.3915, 0.7064, 0.9395], ["O", 0.6682, 0.3365, 0.7913], ["O", 0.8415, 0.7474, 0.937], ["O", 0.9453, 0.5036, 0.5083], ["O", 0.9604, 0.7402, 0.5656], ["O", 0.6646, 0.0752, 0.7646], ["Hf", 0.3092, 0.8264, 0.6621], ["Hf", 0.7798, 0.694, 0.7996], ["O", 0.476, 0.4945, 0.5927], ["Hf", 0.3399, 0.4379, 0.8992], ["O", 0.9601, 0.9544, 0.9032], ["Al", 0.8782, 0.6, 0.5483], ["O", 0.8641, 0.207, 0.752], ["O", 0.7564, 0.5976, 0.8598], ["O", 0.036, 0.0094, 0.5195], ["Al", 0.5498, 0.6618, 0.6758], ["O", 0.8867, 0.3109, 0.6039], ["O", 0.5127, 0.4405, 0.8841], ["Hf", 0.4907, 0.3745, 0.6462], ["Hf", 0.3109, 0.5751, 0.5951], ["Al", 0.937, 0.8969, 0.5528], ["Hf", 0.372, 0.8673, 0.5447], ["Hf", 0.7897, 0.4528, 0.6327], ["O", 0.0127, 0.0339, 0.6939], ["O", 0.0301, 0.3519, 0.6788], ["O", 0.2165, 0.7556, 0.6045], ["O", 0.5558, 0.5425, 0.4985], ["O", 0.2417, 0.8122, 0.5043], ["O", 0.5492, 0.0749, 0.6818], ["O", 0.7462, 0.889, 0.6871], ["O", 0.3338, 0.4052, 0.6771], ["O", 0.9283, 0.792, 0.6575], ["O", 0.3831, 0.3846, 0.474], ["Hf", 0.2766, 0.5552, 0.7052], ["Hf", 0.5843, 0.6286, 0.5545], ["Al", 0.8237, 0.7298, 0.6981], ["Hf", 0.034, 0.8936, 0.841], ["Hf", 0.641, 0.4793, 0.7373], ["O", 0.9569, 0.299, 0.8377], ["O", 0.8652, 0.8103, 0.8469], ["O", 0.7807, 0.3737, 0.6997], ["O", 0.1627, 0.7435, 0.691], ["O", 0.8172, 0.5203, 0.7706], ["O", 0.4366, 0.9733, 0.4984], ["Hf", 0.5914, 0.9397, 0.7236], ["Hf", 0.7918, 0.1992, 0.8187], ["O", 0.7604, 0.3222, 0.8752], ["Hf", 0.9454, 0.4505, 0.7258], ["O", 0.7861, 0.4896, 0.9439], ["O", 0.922, 0.0533, 0.8166], ["O", 0.9217, 0.2947, 0.9702], ["O", 0.4652, 0.569, 0.7291], ["Hf", 0.1012, 0.7273, 0.7607], ["Hf", 0.8985, 0.9748, 0.6519], ["Al", 0.2723, 0.2713, 0.5657], ["O", 0.8046, 0.9616, 0.5823], ["O", 0.256, 0.9787, 0.9497], ["O", 0.4774, 0.8004, 0.7014], ["O", 0.888, 0.5739, 0.6795], ["O", 0.7868, 0.1253, 0.6556], ["O", 0.2833, 0.0168, 0.5741], ["O", 0.3001, 0.0015, 0.6703], ["O", 0.4475, 0.0075, 0.8759], ["Hf", 0.5857, 0.0398, 0.9208], ["O", 0.3747, 0.3691, 0.9722], ["Hf", 0.0992, 0.0516, 0.9237], ["O", 0.9633, 0.5315, 0.5992], ["O", 0.6174, 0.1145, 0.4721], ["O", 0.0666, 0.7163, 0.9539], ["Hf", 0.5733, 0.9587, 0.8263], ["O", 0.2224, 0.4223, 0.5734], ["Hf", 0.0511, 0.6884, 0.6268], ["O", 0.1833, 0.8248, 0.8838], ["Hf", 0.9197, 0.3527, 0.9063], ["Hf", 0.6337, 0.8887, 0.598], ["Hf", 0.0115, 0.0837, 0.7566], ["O", 0.6548, 0.8235, 0.7847], ["O", 0.5899, 0.0722, 0.5923], ["O", 0.0609, 0.2241, 0.9074], ["O", 0.1317, 0.2102, 0.5888], ["O", 0.3827, 0.644, 0.6545], ["O", 0.753, 0.0017, 0.9463], ["Hf", 0.4621, 0.7258, 0.778], ["Hf", 0.7448, 0.1826, 0.5881], ["O", 0.5982, 0.5854, 0.7978], ["O", 0.7414, 0.5434, 0.5773], ["O", 0.5604, 0.3163, 0.7086], ["O", 0.6547, 0.3142, 0.6173], ["O", 0.9082, 0.7408, 0.7504], ["O", 0.6591, 0.8863, 0.8809], ["Hf", 0.0639, 0.3758, 0.6157], ["O", 0.4443, 0.8889, 0.6133], ["O", 0.2085, 0.5113, 0.9434], ["O", 0.1043, 0.541, 0.7398], ["O", 0.532, 0.1844, 0.956], ["O", 0.2614, 0.2157, 0.5115], ["O", 0.0271, 0.9638, 0.6002], ["O", 0.8833, 0.8765, 0.4891], ["O", 0.0878, 0.9112, 0.7758], ["O", 0.1024, 0.1224, 0.9897], ["Hf", 0.1321, 0.6437, 0.894], ["O", 0.4457, 0.7862, 0.8421], ["O", 0.6213, 0.7224, 0.6244], ["O", 0.2708, 0.3106, 0.8627], ["O", 0.7642, 0.2248, 0.523], ["O", 0.2731, 0.572, 0.8643], ["O", 0.9778, 0.5298, 0.8954], ["O", 0.7617, 0.6879, 0.5142], ["Al", 0.129, 0.0569, 0.57], ["O", 0.6154, 0.5095, 0.6642], ["Hf", 0.7034, 0.2006, 0.7114], ["Hf", 0.3633, 0.8498, 0.8985], ["Al", 0.8374, 0.6068, 0.9092], ["O", 0.1617, 0.5427, 0.6433], ["O", 0.682, 0.6669, 0.7172], ["Hf", 0.4202, 0.0721, 0.6286], ["O", 0.3922, 0.244, 0.6054], ["O", 0.6623, 0.1067, 0.8561], ["O", 0.1326, 0.6192, 0.4746], ["O", 0.3976, 0.6798, 0.5516], ["O", 0.0696, 0.7044, 0.8267], ["O", 0.5762, 0.8194, 0.543], ["O", 0.504, 0.8899, 0.953], ["O", 0.9248, 0.9003, 0.9933], ["Al", 0.8106, 0.8819, 0.9011], ["Hf", 0.1286, 0.225, 0.84], ["O", 0.1519, 0.0496, 0.8587], ["Hf", 0.6499, 0.4508, 0.8455], ["O", 0.2876, 0.6913, 0.7627], ["O", 0.4591, 0.9242, 0.7725], ["O", 0.1337, 0.1991, 0.7743]]}, "structure_after_r2scan": {"lattice_angstrom": [[10.99, 0.0, 0.0], [0.0, 10.99, 0.0], [0.0, 0.0, 29.839]], "sites_fractional": [["Si", 0.982, 0.9744, 0.4653], ["Si", 0.2839, 0.2701, 0.4609], ["Si", 0.0155, 0.5263, 0.4612], ["Si", 0.2206, 0.7271, 0.4586], ["Si", 0.5101, 0.0176, 0.4555], ["Si", 0.7241, 0.2113, 0.4689], ["Si", 0.4806, 0.4803, 0.4565], ["Si", 0.7796, 0.7594, 0.466], ["Ge", 0.1198, 0.3679, 0.4208], ["Si", 0.3788, 0.1314, 0.4115], ["Ge", 0.1183, 0.8721, 0.4148], ["Si", 0.3734, 0.627, 0.4153], ["Ge", 0.6307, 0.3658, 0.4188], ["Si", 0.8757, 0.1227, 0.4217], ["Ge", 0.6255, 0.8631, 0.4201], ["Si", 0.8825, 0.6325, 0.414], ["Si", 0.9975, 0.246, 0.3713], ["Ge", 0.2493, 0.0021, 0.3685], ["Si", 0.9983, 0.7516, 0.3658], ["Ge", 0.2459, 0.4975, 0.3697], ["Si", 0.5046, 0.2523, 0.367], ["Ge", 0.7513, 0.9966, 0.3712], ["Si", 0.4997, 0.7474, 0.3693], ["Ge", 0.7517, 0.5006, 0.3702], ["Si", 0.1236, 0.1264, 0.3223], ["Si", 0.3764, 0.3736, 0.3223], ["Si", 0.1236, 0.6264, 0.3223], ["Si", 0.3764, 0.8736, 0.3223], ["Si", 0.6236, 0.1264, 0.3223], ["Si", 0.8764, 0.3736, 0.3223], ["Si", 0.6236, 0.6264, 0.3223], ["Si", 0.8764, 0.8736, 0.3223], ["Si", 0.9986, 0.0014, 0.2772], ["Si", 0.2514, 0.2486, 0.2772], ["Si", 0.9986, 0.5014, 0.2772], ["Si", 0.2514, 0.7486, 0.2772], ["Si", 0.4986, 0.0014, 0.2772], ["Si", 0.7514, 0.2486, 0.2772], ["Si", 0.4986, 0.5014, 0.2772], ["Si", 0.7514, 0.7486, 0.2772], ["Ge", 0.1236, 0.3736, 0.2312], ["Si", 0.3764, 0.1264, 0.2312], ["Ge", 0.1236, 0.8736, 0.2312], ["Si", 0.3764, 0.6264, 0.2312], ["Ge", 0.6236, 0.3736, 0.2312], ["Si", 0.8764, 0.1264, 0.2312], ["Ge", 0.6236, 0.8736, 0.2312], ["Si", 0.8764, 0.6264, 0.2312], ["Si", 0.9986, 0.2486, 0.1842], ["Ge", 0.2514, 0.0014, 0.1842], ["Si", 0.9986, 0.7486, 0.1842], ["Ge", 0.2514, 0.5014, 0.1842], ["Si", 0.4986, 0.2486, 0.1842], ["Ge", 0.7514, 0.0014, 0.1842], ["Si", 0.4986, 0.7486, 0.1842], ["Ge", 0.7514, 0.5014, 0.1842], ["Si", 0.1236, 0.1264, 0.1381], ["Si", 0.3764, 0.3736, 0.1381], ["Si", 0.1236, 0.6264, 0.1381], ["Si", 0.3764, 0.8736, 0.1381], ["Si", 0.6236, 0.1264, 0.1381], ["Si", 0.8764, 0.3736, 0.1381], ["Si", 0.6236, 0.6264, 0.1381], ["Si", 0.8764, 0.8736, 0.1381], ["Si", 0.0049, 0.9933, 0.0947], ["Si", 0.2502, 0.2497, 0.0943], ["Si", 0.9957, 0.5057, 0.0901], ["Si", 0.2557, 0.7464, 0.0926], ["Si", 0.503, 0.9995, 0.0908], ["Si", 0.7444, 0.2541, 0.0923], ["Si", 0.4967, 0.5038, 0.0902], ["Si", 0.7493, 0.7511, 0.0918], ["Ge", 0.1217, 0.37, 0.0473], ["Si", 0.3739, 0.1297, 0.0472], ["Ge", 0.1077, 0.8447, 0.0473], ["Si", 0.3833, 0.6372, 0.041], ["Ge", 0.6131, 0.3709, 0.0413], ["Si", 0.8745, 0.123, 0.0541], ["Ge", 0.6141, 0.8594, 0.0419], ["Si", 0.8707, 0.6332, 0.0417], ["Si", 0.0043, 0.2263, 0.0084], ["Ge", 0.2286, 0.0005, 0.0099], ["Si", 0.9513, 0.7546, 0.9827], ["Ge", 0.2647, 0.482, 0.0007], ["Si", 0.4709, 0.2604, 0.9958], ["Ge", 0.7819, 0.9758, 0.0059], ["Si", 0.4988, 0.7392, 0.9794], ["Ge", 0.7151, 0.53, 0.9969], ["O", 0.611, 0.6403, 0.9712], ["O", 0.3937, 0.701, 0.9399], ["O", 0.6688, 0.3311, 0.7904], ["O", 0.8432, 0.7416, 0.9369], ["O", 0.9411, 0.5023, 0.5068], ["O", 0.9481, 0.7352, 0.5667], ["O", 0.6777, 0.0676, 0.7569], ["Hf", 0.2963, 0.8157, 0.6625], ["Hf", 0.7761, 0.6871, 0.7999], ["O", 0.4639, 0.486, 0.5937], ["Hf", 0.3392, 0.4298, 0.8999], ["O", 0.9577, 0.9476, 0.9017], ["Al", 0.8703, 0.5958, 0.5467], ["O", 0.8735, 0.2196, 0.7508], ["O", 0.7579, 0.588, 0.8596], ["O", 0.029, 0.0012, 0.519], ["Al", 0.5419, 0.6534, 0.6749], ["O", 0.8794, 0.3042, 0.6029], ["O", 0.5101, 0.4309, 0.8824], ["Hf", 0.4846, 0.3649, 0.6455], ["Hf", 0.3017, 0.5684, 0.5946], ["Al", 0.9264, 0.8908, 0.5518], ["Hf", 0.371, 0.8633, 0.5435], ["Hf", 0.7836, 0.4455, 0.6305], ["O", 0.9839, 0.0153, 0.6963], ["O", 0.0314, 0.3343, 0.6781], ["O", 0.203, 0.7456, 0.6061], ["O", 0.5469, 0.5367, 0.4996], ["O", 0.2417, 0.8077, 0.5031], ["O", 0.5266, 0.0818, 0.6819], ["O", 0.7028, 0.9001, 0.6688], ["O", 0.3304, 0.3925, 0.6793], ["O", 0.9051, 0.7788, 0.6586], ["O", 0.3774, 0.382, 0.4732], ["Hf", 0.2673, 0.5404, 0.7049], ["Hf", 0.5763, 0.628, 0.5547], ["Al", 0.8353, 0.6886, 0.7005], ["Hf", 0.0349, 0.8831, 0.8412], ["Hf", 0.6385, 0.4732, 0.7363], ["O", 0.9573, 0.2981, 0.8364], ["O", 0.863, 0.8043, 0.8457], ["O", 0.7785, 0.3697, 0.6976], ["O", 0.1457, 0.7343, 0.691], ["O", 0.8173, 0.5153, 0.7673], ["O", 0.433, 0.9728, 0.498], ["Hf", 0.5786, 0.9434, 0.7197], ["Hf", 0.7925, 0.1967, 0.8176], ["O", 0.7587, 0.3137, 0.8743], ["Hf", 0.9447, 0.4115, 0.7287], ["O", 0.7851, 0.4829, 0.9436], ["O", 0.9198, 0.0506, 0.8146], ["O", 0.923, 0.2899, 0.9698], ["O", 0.466, 0.5641, 0.7285], ["Hf", 0.0969, 0.7116, 0.7615], ["Hf", 0.8806, 0.9628, 0.6495], ["Al", 0.2636, 0.2645, 0.5639], ["O", 0.7935, 0.9587, 0.5797], ["O", 0.2536, 0.9731, 0.949], ["O", 0.4712, 0.7923, 0.7017], ["O", 0.8995, 0.5528, 0.6784], ["O", 0.783, 0.1242, 0.6532], ["O", 0.2738, 0.0088, 0.5734], ["O", 0.2849, 0.9908, 0.6703], ["O", 0.4467, 0.9991, 0.8758], ["Hf", 0.5818, 0.031, 0.9215], ["O", 0.3773, 0.3643, 0.9723], ["Hf", 0.0955, 0.0446, 0.9236], ["O", 0.9581, 0.5231, 0.5972], ["O", 0.6145, 0.112, 0.4726], ["O", 0.0671, 0.7106, 0.954], ["Hf", 0.5703, 0.9476, 0.8265], ["O", 0.2137, 0.415, 0.5727], ["Hf", 0.0381, 0.6765, 0.6288], ["O", 0.1835, 0.8156, 0.8835], ["Hf", 0.9171, 0.3475, 0.9064], ["Hf", 0.6247, 0.8839, 0.6022], ["Hf", 0.0118, 0.073, 0.7567], ["O", 0.6505, 0.8142, 0.7834], ["O", 0.5777, 0.0664, 0.5932], ["O", 0.054, 0.2155, 0.906], ["O", 0.1236, 0.2017, 0.5872], ["O", 0.3708, 0.635, 0.6556], ["O", 0.751, 0.9964, 0.945], ["Hf", 0.4596, 0.7208, 0.7758], ["Hf", 0.7341, 0.1739, 0.586], ["O", 0.5985, 0.5788, 0.7971], ["O", 0.7353, 0.5403, 0.5765], ["O", 0.5598, 0.312, 0.7085], ["O", 0.6473, 0.3072, 0.6159], ["O", 0.9061, 0.7321, 0.7512], ["O", 0.658, 0.8782, 0.8808], ["Hf", 0.0569, 0.3662, 0.6147], ["O", 0.433, 0.8829, 0.6144], ["O", 0.2083, 0.5037, 0.9442], ["O", 0.0978, 0.5243, 0.7413], ["O", 0.5313, 0.1777, 0.9563], ["O", 0.2547, 0.2115, 0.5096], ["O", 0.0152, 0.9574, 0.6002], ["O", 0.877, 0.8717, 0.4876], ["O", 0.086, 0.9004, 0.776], ["O", 0.1009, 0.119, 0.9885], ["Hf", 0.1323, 0.6344, 0.8957], ["O", 0.4426, 0.7798, 0.8404], ["O", 0.5992, 0.7089, 0.6216], ["O", 0.2666, 0.3044, 0.8632], ["O", 0.7594, 0.2245, 0.5221], ["O", 0.2742, 0.5646, 0.8652], ["O", 0.9779, 0.5229, 0.8957], ["O", 0.7547, 0.6839, 0.5124], ["Al", 0.1195, 0.0478, 0.5692], ["O", 0.6087, 0.5011, 0.6632], ["Hf", 0.7031, 0.1985, 0.7084], ["Hf", 0.3628, 0.8411, 0.8987], ["Al", 0.8375, 0.6008, 0.9096], ["O", 0.1546, 0.5312, 0.6439], ["O", 0.6829, 0.6607, 0.7134], ["Hf", 0.404, 0.0653, 0.6284], ["O", 0.3802, 0.2375, 0.6049], ["O", 0.6624, 0.0973, 0.8514], ["O", 0.1301, 0.6165, 0.4741], ["O", 0.3887, 0.6751, 0.5524], ["O", 0.0676, 0.695, 0.8275], ["O", 0.5687, 0.815, 0.544], ["O", 0.5029, 0.885, 0.9533], ["O", 0.923, 0.8994, 0.9911], ["Al", 0.8094, 0.8749, 0.9014], ["Hf", 0.1262, 0.2178, 0.8398], ["O", 0.1491, 0.0419, 0.8584], ["Hf", 0.6484, 0.444, 0.845], ["O", 0.2837, 0.6828, 0.7599], ["O", 0.4578, 0.9231, 0.7714], ["O", 0.1325, 0.1915, 0.7738]]}, "definitions": "The barrier for holes is the channel's valence edge less the insulator's, and that for electrons is the insulator's conduction edge less the channel's. By our own rule, the glass's valence edge passes over one filled level for every 20 anions, which in oxides usually puts it 0.2 to 0.7 eV under the highest, and with nitrogen can put it further. Its conduction edge passes over up to as many empty levels that are spread over fewer than ten atoms.", "run_times": ["r²SCAN and HSE06 on the channel's crystal in our DFT code (8 atoms): 120 s on 16 vCPUs (Intel Xeon).", "melt, quench and vibrations of the glass with PET-MAD, 6 runs (116 atoms): 1,861 to 2,797 s each on 4 vCPUs (AMD EPYC).", "r²SCAN relaxation of the glass in our DFT code, 6 runs (116 atoms): 190 to 754 s each on 16 vCPUs (AMD EPYC, Intel Xeon).", "levels of the glass in our DFT code, once with HSE06 and twice with dielectric-dependent PBE0, 6 runs (116 atoms): 586 to 992 s each on 16 vCPUs (AMD EPYC, Intel Xeon).", "melt and quench of the insulator on the channel with PET-MAD, 10 runs (220 atoms): 552 to 1,518 s each on 16 vCPUs (AMD EPYC, Intel Xeon).", "r²SCAN relaxation of the stack in our DFT code, 10 runs (220 atoms): 154 to 469 s each on 16 vCPUs (AMD EPYC, Intel Xeon)."]}